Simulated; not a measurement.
{"film": "amorphous Ga₂O₃", "defect": "one added H", "method": "Plane-wave PAW DFT in VASP 6.6.1, with the potentials In_d, Ga_d_GW, Zn, O and H, at 450 eV, in a periodic amorphous cell of about 72 metal atoms, made self-consistent at the one k-point (¼, ¼, ¼). Each run begins with a rough one in PBEsol, which in a charged cell gives a BRMIX warning, as it starts from neutral atoms. Every run is a single point at a structure that r²SCAN relaxed in our DFT code, in a cell that a learned potential had quenched. A defect's structure is a minimum from a search about one site. It needn't be the lowest there, nor its charge the stable one. The cell has one defect for about 100 O, and a uniform background cancels any charge. Its O are matched to the perfect film's by the least movement, which also names any vacant site, and a distance from the defect is from the nearest of that site and its H. r²SCAN and LAK are meta-GGAs, and HSE06 is a screened hybrid. A quadrupole coupling, as NMR sees it, is C_Q = eQV_zz/h, where V_zz is the largest principal value in size of the electric field gradient at the nucleus, with the atoms at rest and no spin. η is that tensor's asymmetry, from 0 to 1, and near 1 the sign of C_Q means little. Q is 2.85783 for ²H, −25.58 for ¹⁷O, 772 for ¹¹⁵In, 107 for ⁷¹Ga and 122 for ⁶⁷Zn, in mb (Pyykkö, Mol. Phys. 116, 1328, 2018), the last good to 8%. The cores are frozen, so their polarisation is left out. The atoms described are any H, any hydroxyl's O, the nearest metal to any H on metal and, where electrons are trapped, the nearby metal or pair of metals whose spheres gain most s electrons in r²SCAN. Beside an H, those must also match the metals that hold the electrons in our DFT code. If that leaves no O or no metal, the most changed one is added, which is that within 4 Å whose 1s level the defect moves most, up or down. In, Ga and Zn count as bonded to O within 2.65, 2.35 and 2.5 Å, and to H within 2.45, 2.2 and 2.25, and H to O within 1.3.", "film's_making": "The film is modelled by 8 cubic, periodic and stoichiometric cells of 180 atoms, with no surface and no hydrogen of their own. A learned potential cooled each from a melt, at 10 K/ps from 1,900 to 700 K, at no pressure. r²SCAN relaxed the cells to zero pressure, though a cube keeps a shear stress of about 1 GPa, and aged them: it put a vacancy (neutral, and +2) or a proton at each O, or a hydride beside each metal atom, relaxed, undid that and relaxed again, and kept any form that was over 0.04 eV lower with no O–O or metal–metal bond. A wider search can still find lower ones. A sputtered or ALD film isn't made so, and its structure may differ.", "known_errors": "Against PySCF's r²SCAN with all electrons in 11 small molecules, the gradients at In, Ga and Zn were on average 10 to 12% too small with the usual potentials, and 2 to 4% with semicore ones, which free the next s and p shells. With either they were about 4% too small at O, and 3% too large at H. In four cells of amorphous InGaZnO₄, semicore potentials raised In's by 10%, Ga's by 9% and Zn's by 4%. No value here is corrected for that. In five defects' cells with the usual potentials, a cutoff of 600 eV or four k-points moved an element's in r²SCAN by under 1% on average. No larger cell was tried, and no second code has repeated a film.", "lab_check": "Against seven measured couplings of Zn, Ga and O in crystalline oxides and hydroxides, r²SCAN's median miss was 20%, which misses our bar of 15%, LAK's 20% and HSE06's 18%. r²SCAN's were 20 to 26% too small at three Ga, 43% at the one Zn, and up to 17% too large at three O. With semicore potentials, which we tried afterwards, its median miss was 18%. We found none at In or H, or in a film.", "series": "Quadrupole couplings: added H atoms in amorphous Ga₂O₃", "cell": {"name": "cell 8, site 129", "atoms_with_no_defect": "Ga72 O108", "side_Å": 12.96, "film's_density_g/cm³": 5.26}, "charge": "−1", "hydrogen_is": "a hydroxyl", "atoms_within_4_Å_of_the_defect_or_described_below,_by_their_numbers_in_this_cell,_xyz_in_Å": "H 180: 0.00 0.00 0.00; O 135: -0.35 -0.95 -0.11; O 138: 0.67 1.45 0.02; Ga 32: -1.92 -0.83 -1.15; Ga 63: 2.30 0.69 0.30; O 110: 1.78 -0.36 1.72; Ga 56: -0.07 -2.21 1.26; O 104: -2.70 0.69 -0.18; Ga 18: 0.43 0.33 2.92; O 151: -0.65 -1.31 2.72; O 139: 2.80 0.18 -1.41; O 176: -0.92 1.59 2.56; Ga 31: 0.78 2.92 -1.01; Ga 3: -2.33 1.84 1.36; O 129: -1.98 0.08 -2.79; O 79: -1.24 -2.30 -2.37; O 91: 1.78 -2.85 -1.09; O 153: -1.48 3.28 0.24; O 128: 0.89 0.73 -3.49; O 112: -0.55 2.88 -2.36; Ga 38: -0.81 1.36 -3.42; Ga 21: 2.74 -1.49 -2.20; O 126: -3.17 -2.08 -0.53; O 156: 1.43 -3.23 1.69; Ga 50: 0.38 -3.14 -2.37; O 95: -1.14 -3.70 0.83", "about_this_form": ["A wider search in r²SCAN has since found a lower form at this site and charge.", "Its H is bonded as at charge +1, and metals nearby trap the two further electrons. Except in Ga-rich films with no In, such forms nearly always lie over their site's form at +1 in HSE06, even with the Fermi level at the conduction edge."], "nuclei": [{"nucleus": "²H of atom 180", "is": "a hydroxyl's H", "neighbours_(and_how_many_O_each_metal_has)": "nearest O at 1.015 and 1.60 Å; its O has Ga at 1.88 Å (4 O), Ga at 1.88 Å (5 O)", "C_Q_MHz": {"r²SCAN": 0.16, "LAK": 0.157, "HSE06": 0.159}, "η": {"r²SCAN": 0.17, "LAK": 0.18, "HSE06": 0.17}}, {"nucleus": "¹⁷O of atom 135", "is": "a hydroxyl's O", "neighbours_(and_how_many_O_each_metal_has)": "Ga at 1.88 Å (4 O), Ga at 1.88 Å (5 O); H at 1.015 Å", "from_the_defect_Å": 1.01, "in_the_perfect_film": "Ga at 1.84 Å (4 O), Ga at 1.85 Å (5 O), Ga at 2.17 Å (5 O)", "moved_from_there_Å": 0.37, "in_the_perfect_film_in_r²SCAN": {"C_Q_MHz": 5.19, "η": 0.69}, "C_Q_MHz": {"r²SCAN": 7.02, "LAK": 6.78, "HSE06": 7.18}, "η": {"r²SCAN": 0.47, "LAK": 0.55, "HSE06": 0.44}}, {"nucleus": "⁷¹Ga of atom 3", "is": "a metal with a share of the trapped electrons", "neighbours": "O at 1.88, 1.96 and 2.01 Å; nearest metal Ga at 2.50 Å", "from_the_defect_Å": 3.27, "in_the_perfect_film": "O at 1.83, 1.88, 1.91, 2.03 and 2.17 Å; nearest metal Ga at 2.93 Å", "moved_from_there_Å": 1.51, "s_electrons_gained_in_r²SCAN": 0.19, "in_the_perfect_film_in_r²SCAN": {"C_Q_MHz": -19.4, "η": 0.93}, "C_Q_MHz": {"r²SCAN": -24.3, "LAK": -25.9, "HSE06": -25.7}, "η": {"r²SCAN": 0.95, "LAK": 0.91, "HSE06": 0.93}}], "other_atoms_within_4_Å": {"columns": "the atom (and its neighbours), its distance from the defect in Å, C_Q in MHz in the perfect film in r²SCAN, the same here in r²SCAN, LAK and HSE06, and η here in r²SCAN", "rows": ["O 138 (Ga2, was Ga3) 1.60 5.73 4.78 4.45 4.95 0.59", "Ga 32 (5 O) 2.38 -7.5 -8.4 -8.5 -8.6 0.66", "Ga 63 (4 O) 2.42 14.8 19.1 19.0 19.6 0.65", "O 110 (Ga3) 2.50 4.68 4.03 3.80 4.18 0.15", "Ga 56 (4 O) 2.54 21.3 17.8 17.7 18.2 0.75", "O 104 (Ga3) 2.80 5.26 5.57 5.19 5.78 0.15", "Ga 18 (5 O) 2.97 21.7 23.5 23.7 24.3 0.50", "O 151 (Ga3) 3.09 3.54 3.97 3.70 4.09 0.36", "O 139 (Ga3) 3.14 5.51 5.13 4.86 5.26 0.34", "O 176 (Ga3) 3.15 5.94 6.04 5.74 6.20 0.56", "Ga 31 (4 O) 3.19 12.7 -15.3 -15.3 -15.9 0.59", "O 129 (Ga3) 3.42 5.00 5.03 4.77 5.14 0.61", "O 79 (Ga3) 3.53 5.56 5.44 5.07 5.60 0.67", "O 91 (Ga3) 3.53 5.09 5.52 5.20 5.70 0.20", "O 153 (Ga3) 3.61 5.16 5.37 5.13 5.48 0.74", "O 128 (Ga3) 3.68 4.87 4.70 4.35 4.90 0.61", "O 112 (Ga3) 3.77 4.58 4.31 3.96 4.53 0.57", "Ga 38 (4 O) 3.77 11.9 -9.4 -9.5 -9.7 0.99", "Ga 21 (5 O) 3.82 21.6 21.7 21.9 22.4 0.82", "O 126 (Ga3) 3.83 6.38 6.30 5.87 6.51 0.10", "O 156 (Ga3) 3.91 5.51 5.34 5.14 5.44 0.47", "Ga 50 (4 O) 3.95 18.8 20.5 20.5 21.2 0.39", "O 95 (Ga3) 3.96 5.31 5.44 5.03 5.67 0.28"]}, "run_times": ["r²SCAN ground state, with core levels and field gradients, in VASP, 2 runs (180 to 181 atoms): 569 to 736 s each on 16 vCPUs (AMD EPYC, Intel Xeon).", "LAK ground state, with core levels and field gradients, in VASP (181 atoms): 880 s on 16 vCPUs (AMD EPYC).", "HSE06 ground state, with core levels and field gradients, in VASP (181 atoms): 3,031 s on 16 vCPUs (AMD EPYC)."]}